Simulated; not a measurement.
{"formula": "Os2O3F7", "space_group": "P2_1/c", "property": "Mössbauer parameters", "of": {"nucleus": "189Os"}, "method": {"name": "r²SCAN+rVV10", "program": "dft", "known_error": "These runs use the DFT code's usual PAW data, as the ground state did."}, "notes": ["The parameters are for atoms at rest. Velocities are for the γ ray of 36.2 keV. The coupling is eQVzz, for the ground level's tabulated quadrupole moment Q of +860 mb (Stone, IAEA, INDC(NDS)-0833, 2021). A site's number counts its element's sites in the structure's order.", "The hyperfine field rests on the calculated magnetic order, leaves out its orbital and dipolar parts, which can be as large, and isn't given as a value. It has hardly been tested at this nucleus, and may be several times off.", "The isomer shift is against a source of ¹⁸⁹Ir, from the density at the nucleus by a straight line that is fitted to the measured shifts of 5 sites. So few sites, none of them in an alloy, make the known error itself unsure, and three of them are complex ions, which we calculated in salts of our own choice. We haven't compared this nucleus's calculated couplings with measured ones.", "Spin–orbit coupling is left out, which can move the gradients at and beside Os. In our tests it moved some heavy elements' by next to nothing, and Bi's in Bi₂Se₃ by over half.", "The gradients are those of the magnetic state, whose order, uneven filling of the orbitals or slight distortion can give a site a gradient or an asymmetry that the structure's symmetry forbids.", "The gradient at Os depends on how its open d shell is filled, which spin–orbit coupling, left out here, can change. In our tests on four salts of Fe with nearly degenerate d orbitals, the splittings were mostly 1.6 to 3 times too large.", "The remaining notes are on the crystal's structure and ground state.", "Without a U, the gap in r²SCAN+rVV10 of a compound with moments on an open d shell can be several times too narrow.", "With spin–orbit coupling a gap in r²SCAN+rVV10 is usually too narrow, so it needn't be nearer the real one than the gap without.", "The magnetic orders were compared without spin–orbit coupling, which is strong on Os, and can change which is lowest.", "r²SCAN+rVV10 can choose the wrong magnetic order, or give one to a crystal that really has none."], "caution": "The crystal's structure or ground state is in some doubt; see the notes after the results.", "values": {"sites": {"Os1": {"isomer_shift_mm_per_s": 0.28, "quadrupole_coupling_mm_per_s": -15.79, "Vzz_1e21_V_per_m2": -22.2, "asymmetry": 0.07, "Vzz_axis": "towards a neighbouring F", "contact_hyperfine_field_T": null}, "Os2": {"isomer_shift_mm_per_s": -2.97, "quadrupole_coupling_mm_per_s": -30.89, "Vzz_1e21_V_per_m2": -43.4, "asymmetry": 0.37, "Vzz_axis": "at 84° to its shortest bond (to O)", "contact_hyperfine_field_T": null}}, "mean_isomer_shift_mm_per_s": -1.35}, "structure": {"cell": {"a": 5.348, "b": 9.771, "c": 12.049, "beta": 99.06}, "sites": [["Os", "4e", 0.0048, 0.2475, 0.0001], ["Os", "4e", 0.3542, 0.509, 0.2216], ["O", "4e", 0.4047, 0.0771, 0.8434], ["O", "4e", 0.4561, 0.5708, 0.8566], ["O", "4e", 0.4975, 0.6601, 0.2514], ["F", "4e", 0.023, 0.563, 0.2299], ["F", "4e", 0.0941, 0.6678, 0.6394], ["F", "4e", 0.0959, 0.1596, 0.6452], ["F", "4e", 0.1996, 0.5911, 0.053], ["F", "4e", 0.1946, 0.0972, 0.0543], ["F", "4e", 0.2765, 0.6752, 0.4463], ["F", "4e", 0.2833, 0.1722, 0.4501]], "relaxed_in": "r²SCAN+rVV10", "starting_structure": "a measured one from the Crystallography Open Database"}, "ground_state": {"method": "r²SCAN+rVV10", "program": "dft", "energy_above_hull_meV_per_atom": 7, "magnetic_order": "ferrimagnetic", "kind_of_order_is_decided_in_this_method": false}, "notes_on_the_results": {"notes": ["At Os1 the calculation gives a contact hyperfine field of −133.2 to +133.1 T, counted as positive along the crystal's net spin moment.", "At Os2 the calculation gives a contact hyperfine field of −0.5 to +2.5 T, counted as positive along the crystal's net spin moment.", "By Löwdin's projections in the DFT code, Os1's d orbitals hold 5.36 electrons, and dxy + dx²−y² − (dxz + dyz)/2 − dz² is −0.05, with z along the axis of Vzz; Os2's d orbitals hold 5.32 electrons, and dxy + dx²−y² − (dxz + dyz)/2 − dz² is +0.03, with z along the axis of Vzz. These counts move charge from anions to cations, so they compare only between sites with like neighbours, and to about 0.03 electron. A positive imbalance makes Vzz more positive, but uneven p orbitals, which aren't counted, often outweigh it.", "The remaining notes are on the crystal's structure and ground state.", "The magnetic order is undecided, since the lowest states are too close to rank with confidence.", "The gap depends on the order: in r²SCAN+rVV10 and on the same k-points, another state, with opposed spins and no net moment, has a gap that is 0.11 eV wider.", "The ground state's band edges weren't searched for again with spin–orbit coupling, so its gap with that may be too wide."]}, "run_times": {"this_property": ["r²SCAN+rVV10 single point with electric field gradients (48 atoms, 72 k-points, spin-polarised): 2.6 min on 16 vCPUs (Intel Xeon).", "r²SCAN+rVV10 single point (48 atoms, 72 k-points, spin-polarised): 4.3 min on 16 vCPUs (Intel Xeon).", "Together these used 1.8 vCPU-hours."]}}